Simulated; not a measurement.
{"property": "core-level binding energies and their shifts (XPS)", "surface": "hydroxylated wurtzite ZnO(0001), with 5.6 bridging OH per nm²", "species": "SiH4 (silane), adsorbed whole. Its Si is bonded to 1 O of the surface; 1 of its H is bonded to 1 Zn of the surface. Within the slab 3 Zn–O bonds opened.", "structure_from": "r²SCAN+rVV10 in our DFT code relaxed it, after a search with a learned potential. It's the lowest structure found in which the adsorbate stays whole, but the search also met a lower product of a reaction. In that functional it lies at -0.86 eV from the clean slab and the free adsorbate.", "series": ["Core levels after adsorption of the hydrides of Si, P, S and Cl on hydroxylated wurtzite ZnO(0001), with 5.6 bridging OH per nm², changing the element", "Core levels after adsorption of the chlorosilanes on hydroxylated wurtzite ZnO(0001), with 5.6 bridging OH per nm², changing the number of Cl", "Core levels after adsorption of the dimethylaminosilanes on hydroxylated wurtzite ZnO(0001), with 5.6 bridging OH per nm², changing the number of amino groups", "Core levels after adsorption of the compounds SiX4 on hydroxylated wurtzite ZnO(0001), with 5.6 bridging OH per nm², changing the ligands", "Core levels after adsorption of the compounds MH4 on hydroxylated wurtzite ZnO(0001), with 5.6 bridging OH per nm², changing the central atom M", "Core levels after adsorption of SiH4 on hydroxylated (0001) faces of semiconductors, changing the compound", "Core levels after adsorption of SiH4 on hydroxylated crystalline oxides, changing the oxide"], "slab": "The slab was cut from the bulk crystal, with 4 bilayers, of which the lowest 2 are held. It has one OH for every two top Zn, at places that were sought with the learned potential PET-MAD and ranked in r²SCAN+rVV10. Its back has H on half of the O, which fills its bands. Here its cell has 16 H, 54 O, 48 Zn and Si in all, on 1.08 nm², which makes 0.92 of the added species per nm². The slab is undoped, so the field of the crystal's spontaneous polarisation isn't screened by carriers.", "definition": "A binding energy is the energy that takes one electron out of that atom's core shell, with the other electrons relaxed and the nuclei held, as in the main line of an X-ray photoelectron spectrum (XPS). It counts from the clean face's vacuum level, with the substrate's own lines held where they are on the clean face, as spectra are aligned in practice. A measured spectrum counts from the sample's Fermi level, and so lies several eV lower, so it's the distances between the lines here, the substrate's included, that compare with one. A shift is this line less the other, so that a positive one is a higher binding energy. Its initial-state part is the change in the depth of the shell's Kohn–Sham level without a hole, and its final-state part is the rest, which is negative where the hole is better screened. Satellites, multiplets and vibrations are left out.", "method": "Plane-wave PAW DFT in VASP 6.6.1, in r²SCAN, HSE06 and PBEsol, all on that one structure, with a cutoff of 450 eV, real-space projectors, Gaussian smearing of 0.05 eV, the Γ point, and the Coulomb kernel cut off across the vacuum. The PAW files are H, O, Zn and Si_GW. Each energy is the difference of two self-consistent total energies, with and without the hole (ΔSCF). The hole is spherical and has no spin, and the rest of the core is frozen. The runs have no spin. The electron leaves the slab. Our own classical correction turns the thin slab, with a hole in every cell, into a thick solid with one hole. It treats the hole as a charge in a layered dielectric (after Komsa and Pasquarello, Phys. Rev. Lett. 110, 095505, 2013), whose permittivity is the slab's own answer to a field in r²SCAN. With a hole the bands' fillings are held, with few or no empty bands, so VASP's warnings of too few bands and of their order are expected. The energy is minimised until a step gains under 3 meV, or for at most 16 steps (twice, if those still gain over 30), in PBEsol from the ground state's orbitals, and then in each other functional from the last one's. That aims at the state which grows out of the ground state, though where the hole pulls an empty level down, electrons can drift into it. Charges are Bader's, from critic2, and count the hole's own. They're only a rough guide to a shift, since a hole makes its atom's basin swell, and the border between two atoms of one element moves easily. So a species' gain of Bader electrons overstates what the hole draws from the slab, most of all where its atom is bonded to the surface. A bond here is a distance within about 0.4 Å of the sum of two covalent radii. For H that is 0.3 Å, but one of the species' that bridges to the surface stays bonded until it's about a fifth further off than in the free molecule.", "scale": "The calculation gives only differences, so each functional is made to match one measured line of each element, which no shift depends on: Si 2p3/2 at 107.1 eV in SiH4 gas (our estimate from the 107.3 eV that Ozaki et al., 2016 give for Si 2p, which we take for the doublet's centre); O 1s at 539.9 eV in H2O gas (as given by Ozaki et al., 2016); Zn 2p3/2 at 1021.8 eV from the Fermi level in zinc (as given by the X-Ray Data Booklet), with HSE06 made to match r²SCAN on ZnMe2 gas instead. ", "known_errors": "Our lab check was on OH, water and small molecules on oxides, half of them on TiO₂. r²SCAN missed 14 measured shifts between two lines of one element in one sample by 0.30 eV on average, or 11% of their mean size (HSE06 by 0.31 eV and PBEsol by 0.29 eV), and by 1.1 at most, and had the right sign in 14 of the 14 of 0.2 eV or more. It missed 4 distances between lines of unlike elements by 0.34 eV on average, or 0.16% (HSE06 by 0.26 eV and PBEsol by 0.53 eV), and by 0.5 at most. That met our own marks. It had no case like this one, with such a species on this sort of substrate, so these values' errors may be larger. The scale of Zn is set in a metallic crystal, and carries over to other materials less well. On such scales r²SCAN's binding energies of gases were off from measurements by -0.1 to +0.1 eV for Sn, -1.2 to -0.3 eV for Ti, -1.1 to -0.3 eV for Cr, +0.3 to +0.4 eV for Fe and +0.2 to +0.9 eV for Co (at most 0.3%), and no other element was tested. A distance between such a line and another element's has that error too, and shifts between like compounds should be surer. On the molecules by which we chose the PAW files, r²SCAN's shifts differed on average from those of all-electron PySCF, whose whole core relaxes, by 0.18 eV for Si (7%; 6 molecules; 0.11 eV in the final-state part alone), 0.03 eV for O (2%; 8 molecules; 0.05 eV in the final-state part alone) and 0.14 eV for Zn (6%; 3 molecules; 0.29 eV in the final-state part alone). In tests on a few insulators and semiconductors, a line moved by 0.03 eV on average and 0.16 at most with the holes twice as far apart, at the same coverage (21 holes, in PBEsol); by 0.03 eV on average and 0.10 at most with a thicker slab (9 holes, in PBEsol); by 0.01 eV on average and 0.08 at most with a finer k-mesh (15 holes, in PBEsol); by 0.03 eV on average and 0.13 at most with a cutoff of 600 eV and exact projectors (9 holes, in r²SCAN). Between our thin slabs of one compound, the distance of the substrate's own lines from each other varies by up to about 0.4 eV (0.7 in SrTiO₃). No shift of a surface species from a free molecule was checked against measurements, and such a one also has the error of the face's vacuum level. The lines are for this coverage, and include the field of the species in the other cells. In three PBEsol tests outside metals, a quarter of the coverage moved a line by 0.14 to 0.37 eV, or 14 to 27% of the species' change to the vacuum level. A line also depends on its structure: bonds 0.02 Å shorter moved one molecule's Hf 4f by 0.22 eV.", "not_calculated": "The lines of 1 further sort of atom in or beside the species.", "substrate": {"about": "Its own lines are of a hole on one atom near the clean slab's middle, which is only 5 Å under its outermost atoms, moved by their initial-state shifts to the mean of that element's atoms there.", "doubt": "This polar slab has a field of its own, which tilted the inner levels by about 0.14 eV a bilayer in a PBEsol test of one ending. That lowers the top's lines against the substrate's own by roughly 0.2 eV, which isn't taken out, and can be most of a shift.", "binding_energy_eV": {"Zn 2p3/2": {"r²SCAN": 1024.07, "HSE06": 1024.06, "PBEsol": 1024.09}, "O 1s": {"r²SCAN": 533.28, "HSE06": 533.11, "PBEsol": 533.52}}, "standard_deviation_of_those_atoms'_levels_in_r²SCAN_eV": {"Zn": 0.13, "O": 0.07}, "electronic_permittivity_in_the_slab's_middle_in_r²SCAN": 4.6, "change_of_the_vacuum_level_from_the_clean_face's_in_r²SCAN_eV": 1.0}, "lines": [{"line": "Si 2p3/2", "atom": "Si1", "which_is": "Si in SiH4, bonded to 4 H, and to O of the surface", "atoms_like_it_with_itself": 1, "bond_lengths_ang": {"H": [1.49, 1.52, 1.56, 1.72], "surface O": [1.69]}, "height_over_the_clean_face's_outermost_heavy_atom_ang": 1.2, "binding_energy_eV": {"r²SCAN": 104.25, "HSE06": 104.35, "PBEsol": 104.14}, "shifts": [{"from": "free SiH4's Si bonded to 4 H", "eV": {"r²SCAN": -2.85, "HSE06": -2.75, "PBEsol": -2.96}, "initial-state_part_in_r²SCAN_eV": -0.84, "final-state_part_in_r²SCAN_eV": -2.01}], "in_r²SCAN": {"bader_charge_without_and_with_the_hole_e": [2.75, 2.01], "species'_gain_of_bader_electrons_with_the_hole": 0.42, "correction_for_the_hole's_images_already_included_eV": 3.13}}, {"line": "O 1s", "atom": "O2", "which_is": "surface O bonded to H and Zn, and to Si of the species", "atoms_like_it_with_itself": 1, "bond_lengths_ang": {"H": [1.03], "Zn": [2.04], "species Si": [1.69]}, "hydrogen_bonds": ["donated to O, 1.52 Å from the H"], "height_over_the_clean_face's_outermost_heavy_atom_ang": 0.7, "binding_energy_eV": {"r²SCAN": 535.09, "HSE06": 535.03, "PBEsol": 535.13}, "shifts": [{"from": "the substrate's own line", "eV": {"r²SCAN": 1.81, "HSE06": 1.92, "PBEsol": 1.6}, "initial-state_part_in_r²SCAN_eV": 0.66, "final-state_part_in_r²SCAN_eV": 1.15}], "in_r²SCAN": {"bader_charge_without_and_with_the_hole_e": [-1.48, -0.9], "correction_for_the_hole's_images_already_included_eV": 3.05}}, {"line": "Zn 2p3/2", "atom": "Zn3", "which_is": "surface Zn bonded to H and 3 O", "atoms_like_it_with_itself": 1, "bond_lengths_ang": {"H": [1.7], "O": [2.0, 2.0, 2.11]}, "height_over_the_clean_face's_outermost_heavy_atom_ang": -1.1, "binding_energy_eV": {"r²SCAN": 1024.26, "HSE06": 1024.29, "PBEsol": 1024.22}, "shifts": [{"from": "the substrate's own line", "eV": {"r²SCAN": 0.19, "HSE06": 0.23, "PBEsol": 0.13}, "initial-state_part_in_r²SCAN_eV": 0.19, "final-state_part_in_r²SCAN_eV": 0.0}], "in_r²SCAN": {"bader_charge_without_and_with_the_hole_e": [1.22, 1.77], "correction_for_the_hole's_images_already_included_eV": 2.87}}, {"line": "Zn 2p3/2", "atom": "Zn4", "which_is": "surface Zn bonded to 4 O", "atoms_like_it_with_itself": 1, "bond_lengths_ang": {"O": [1.94, 1.97, 1.99, 2.04]}, "height_over_the_clean_face's_outermost_heavy_atom_ang": -1.3, "binding_energy_eV": {"r²SCAN": 1024.48, "HSE06": 1024.52, "PBEsol": 1024.44}, "shifts": [{"from": "the substrate's own line", "eV": {"r²SCAN": 0.41, "HSE06": 0.46, "PBEsol": 0.35}, "initial-state_part_in_r²SCAN_eV": 0.21, "final-state_part_in_r²SCAN_eV": 0.2}], "in_r²SCAN": {"bader_charge_without_and_with_the_hole_e": [1.29, 1.88], "correction_for_the_hole's_images_already_included_eV": 2.83}}, {"line": "Zn 2p3/2", "atom": "Zn5", "which_is": "surface Zn bonded to 3 O", "atoms_like_it_with_itself": 1, "bond_lengths_ang": {"O": [1.92, 1.92, 1.94]}, "height_over_the_clean_face's_outermost_heavy_atom_ang": -1.4, "binding_energy_eV": {"r²SCAN": 1024.57, "HSE06": 1024.61, "PBEsol": 1024.55}, "shifts": [{"from": "the substrate's own line", "eV": {"r²SCAN": 0.5, "HSE06": 0.55, "PBEsol": 0.46}, "initial-state_part_in_r²SCAN_eV": 0.64, "final-state_part_in_r²SCAN_eV": -0.14}], "in_r²SCAN": {"bader_charge_without_and_with_the_hole_e": [1.21, 1.77], "correction_for_the_hole's_images_already_included_eV": 2.83}}], "agreement_of_the_functionals": {"shifts_whose_sign_they_agree_on": 5, "shifts_whose_sign_they_disagree_on": 0, "their_mean_span": "0.16 eV, or 14% of the shifts' mean size"}, "clean_face's_top_atoms'_binding_energies_in_r²SCAN_eV": ["O bonded to H and 3 Zn, 0.0 Å deep: 534.63", "Zn bonded to 5 O, 1.1 Å deep: 1024.53", "Zn bonded to 4 O, 1.4 Å deep: 1024.38", "O bonded to 4 Zn, 1.7 Å deep: 533.29", "O bonded to 4 Zn, 2.1 Å deep: 533.06"], "structure": {"about": "In Å, with z along the outward normal. The atoms with lines are numbered, and the rest of the species and the slab's nearest atoms follow.", "cell_ang": [[11.174, 0.0, 0.0], [-5.587, 9.677, 0.0], [0.0, 0.0, 24.0]], "atoms": ["Si1 0.00 0.00 0.00", "O2 1.06 1.19 -0.57", "Zn3 1.25 -1.94 -2.30", "Zn4 1.41 1.31 -2.58", "Zn5 -1.47 -0.25 -2.68", "H -0.93 1.00 0.67", "H -1.14 -0.57 -0.90", "H 0.24 -0.91 1.16", "H 1.05 -1.06 -0.86", "H 0.62 2.11 -0.51", "O -3.35 -0.23 -3.04", "O -0.51 -1.82 -3.25", "O 2.34 -0.32 -3.07", "O -0.49 1.36 -3.16", "O 2.28 3.04 -2.97", "O 2.29 -3.51 -2.97", "O 0.13 -3.63 -1.22", "O -0.02 3.40 -1.02", "H 0.05 -3.51 -0.26", "Zn -3.33 -0.24 -5.03", "Zn -1.37 -3.47 -2.58", "Zn 2.30 -0.27 -5.05", "O -1.48 -0.22 -5.77", "Zn 2.29 3.01 -5.00", "O 1.38 1.38 -5.68", "Zn -0.52 1.38 -5.15", "Zn -0.52 -1.84 -5.20", "H -0.36 3.99 -0.34", "Zn 1.16 -5.12 -2.34", "Zn 4.24 -0.24 -2.64", "Zn 2.28 -3.48 -4.97", "Zn -1.35 3.03 -2.55", "Zn 4.21 3.02 -2.62"]}, "run_times": ["the ground state of a slab in VASP, in PBEsol and then r²SCAN and then HSE06, with its answer to a field (119 atoms): 2,293 s on 16 vCPUs (AMD EPYC).", "a core hole of a slab in VASP, in PBEsol and then r²SCAN and then HSE06, 5 runs (119 atoms): 1,044 to 1,724 s each on 16 vCPUs (AMD EPYC, Intel Xeon)."]}